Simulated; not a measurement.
{"formula": "CsRbSbF5", "space_group": "Cmcm", "property": "band gap", "method": {"name": "HSE06, without phonons or spin–orbit coupling, but for the values that name the coupling", "program": "dft"}, "notes": ["HSE06's band edges were sought on its k-mesh, at points where the ground state's bands lie at or near their edges, and where its own levels pointed to a narrower gap. So a place that symmetry doesn't fix is usually taken from those bands, and is only rough.", "The change that spin–orbit coupling makes to the gap is from HSE06 made self-consistent with it.", "Coordinates of k are in the reciprocal axes of the conventional cell."], "values": {"band_gap_eV": 6.12, "gap_type": "indirect", "valence_top_at": "Γ", "conduction_bottom_at": "near k = (0, 1, 0.27)", "least_direct_gap_eV": 6.24, "least_direct_gap_at": "near k = (0, 1, 0.25)", "band_gap_with_spin_orbit_eV": 6.1, "least_direct_gap_with_spin_orbit_eV": 6.22}, "structure": {"cell": {"a": 6.524, "b": 14.197, "c": 7.033}, "sites": [["Cs", "4c", 0, 0.0561, 0.25], ["Rb", "4c", 0, 0.7421, 0.25], ["Sb", "4c", 0, 0.4031, 0.25], ["F", "4c", 0, 0.2651, 0.25], ["F", "16h", 0.2255, 0.376, 0.0471]], "relaxed_in": "r²SCAN", "starting_structure": "a calculated one, made by putting other elements into a structure from the Materials Project or the Crystallography Open Database and relaxing it with the learned potential PET-OMat"}, "ground_state": {"method": "r²SCAN", "program": "dft", "energy_above_hull_meV_per_atom": 8, "band_gap_eV": 5.34, "band_gap_with_spin_orbit_eV": 5.32, "magnetic_order": "none"}, "notes_on_the_results": {"on_the_method": {"known_error": "In our tests on 19 halides to which it gave over 6 eV, HSE06 was 2 eV narrower than the measured gap on average."}}, "run_times": {"this_property": ["HSE06 single point with band energies, 2 runs (16 atoms, 3×3×3 k-mesh): 21 s (bands at 9 k-points) and 27 s (bands at 2 k-points) on 16 vCPUs (Intel Xeon).", "HSE06+SOC single point with band energies (16 atoms, 3×3×3 k-mesh, bands at 2 k-points): 1.7 min on 32 vCPUs (Intel Xeon).", "Together these used 67 vCPU-minutes."]}}